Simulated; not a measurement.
{"film": "amorphous SiO₂ of ordinary density, built by bond switching", "guest": "Tl", "method": "Plane-wave PAW DFT in our DFT code, at Γ, in fixed periodic cells with one added atom of the guest. Many starts were proposed by a learned potential, and r²SCAN found every structure here, with a cutoff of 330 eV, coarse grids and a held total spin. Energies are single points at those structures, with a free spin and the program's search for lower electronic states, in r²SCAN, r²SCAN+rVV10 and PBEsol at 570 eV, and in HSE06 and DD-PBE0 at 510 eV. (The cutoffs are smooth, and the program's warnings quote their upper ends, 10% higher.) Another method may prefer another site, spin or path than r²SCAN's. DD-PBE0 is PBE0 with 1/ε∞ of exact exchange, here 0.47. A full shell with a wide gap was tested for a magnetic state only in r²SCAN. There is no spin–orbit coupling, and no thermal or zero-point term. A cell's highest filled and lowest empty Kohn–Sham levels are given where they lie at the guest, shifted for its images, which can put them outside the gap.", "cells": "The film is modelled by 5 periodic cells, with no surface, which were chosen from 12 for a low energy and a wide gap. Each was built from chosen groups, with no dangling bond, by Wooten, Winer and Weaire's bond switching on our own rough springs, at a chosen 2.2 g/cm³, so its chemistry is assumed, and a deposited film has more defects. The learned potential PET-MAD-S 1.6 then relaxed each, with or without a brief anneal, and kept whichever of 50 or more local disturbances lowered it, and r²SCAN+rVV10 relaxed it to zero stress. This record uses 2 of them.", "check_against_measurements": "We found no measured energy of solution or charge level to check these against. Ten ions' bonds in silica, two silicate glasses and As₂Se₃ were a mean of 3.7% from those in X-ray absorption, and mostly too long, which missed our mark of 3%. The measured ions have compensating charges nearby, which these lack, and six are in a glass of another composition.", "known_errors": "Cells scatter by a median 0.14 eV, and in 10 trials another seed's first search moved the stablest energy by a mean of 0.15 eV (each about 6% of a typical one), and at worst by 0.65 eV. In cells four times as large, 9 energies at charge +1 moved by a mean of 0.02 eV (about 1%), 16 at +2 by 0.10 eV (2%), and 10 at higher charges by 0.25 eV (5%), and at worst by 0.53 eV. About a tenth of charged sites have a potential that is centred away from the guest, and can be further off. VASP's r²SCAN, at the same structures, differed from 21 energies of solution by a mean of 0.04 eV (1.5%). A search twice as hard found a site over 0.1 eV lower for 16 of 81 charges, and ended that much higher for 3. Real films have rarer and deeper sites, and other defects, than a few small cells do, and their density may differ.", "film_alone": {"atoms_in_a_cell": {"Si": 36, "O": 72}, "density_g_per_cm3": 2.27, "r²SCAN_permittivity_at_Γ_as_a_median_of_three_cells": {"static": 3.81, "optical": 2.13}, "gap_at_Γ_eV": {"r²SCAN": 6.45, "r²SCAN+rVV10": 6.32, "PBEsol": 5.72, "HSE06": 7.55, "DD-PBE0": 10.63}}, "definitions": "An energy of solution is that of moving one atom from its own crystal (hcp Tl, relaxed in each semilocal method on a dense mesh), or from the vacuum, to the lowest site found in a cell. Any electrons go to or from the middle of that method's gap. A real contact sets another Fermi level, and each eV higher adds the charge × 1 eV, so a negative energy needn't mean that the metal dissolves. A charge is the whole cell's, and needn't be the guest's oxidation state. Its images are corrected by Kumagai and Oba's scheme. Charges from 0 to +3 were tried. A learned potential relaxed over 100 starts in a cell, in its voids and its bonds, and at each charge r²SCAN relaxed the lowest few and some others. The guest replaces no atom, so a slow reaction with the film could end lower. A charge has values only if r²SCAN leaves no loose electron, hole or spin in the film in at least half of the cells, though the film's own bonds may take up or give a pair of electrons. A level under 0 or over the gap lies in a band. Two of the film's atoms count as bonded up to 0.33 Å over their covalent radii's sum, unless both are Si, Ge, B or P and they share two or more N, O or C neighbours. A bond is listed as broken or made only if their distance also changes by over 0.5 Å, and a metal's contacts with metals, Si or Ge aren't listed.", "stablest_charge_at_mid-gap": {"r²SCAN": "+1", "r²SCAN+rVV10": "+1", "PBEsol": "+1", "HSE06": "+1", "DD-PBE0": "+1"}, "its_mean_energy_of_solution_eV": {"from_its_crystal": {"r²SCAN": -0.16, "r²SCAN+rVV10": -0.29, "PBEsol": 0.1}, "from_the_free_atom": {"r²SCAN": -2.24, "r²SCAN+rVV10": -2.64, "PBEsol": -2.28, "HSE06": -2.28, "DD-PBE0": -2.6}}, "references'_moments_μB": {"the_free_atom": 1.0}, "mean_charge_levels_over_the_valence_edge_eV": {"r²SCAN": {"+3/+1": -1.62, "+1/0": 5.14}, "r²SCAN+rVV10": {"+3/+1": -1.57, "+1/0": 5.09}, "PBEsol": {"+3/+1": -1.65, "+1/0": 4.87}, "HSE06": {"+3/+1": -0.87, "+1/0": 6.07}, "DD-PBE0": {"+3/+1": 0.94, "+1/0": 7.95}}, "methods_agree_on": {"the_stablest_charge": true, "the_sign_from_its_crystal": false, "the_sign_from_the_free_atom": true}, "by_charge": {"0": {"mean_from_its_crystal_eV": {"r²SCAN": 1.76, "r²SCAN+rVV10": 1.65, "PBEsol": 2.11}, "mean_from_the_free_atom_eV": {"r²SCAN": -0.32, "r²SCAN+rVV10": -0.7, "PBEsol": -0.27, "HSE06": 0.01, "DD-PBE0": 0.04}, "r²SCAN_lowest_sites": {"cell 1": {"from_its_crystal_eV": 1.67, "film's_bonds_changed": "none", "neighbours_Å": "none (the nearest is O at 3.10)", "guest's_Bader_charge_e": 0.15, "cell's_moment_μB": 1.0, "guest's_Hirshfeld_moment_μB": 0.66, "highest_filled_level": {"over_the_film's_valence_edge_eV": 5.71, "share_on_the_guest": 0.62}, "atoms_within_3.6_Å_of_the_guest_xyz": "O 1.38 -1.91 -2.02; O 2.38 -1.12 1.77; O -1.80 0.00 -2.62; O 0.20 -0.57 3.25; O -2.09 2.73 -0.40; O -2.31 0.22 2.75"}, "cell 2": {"from_its_crystal_eV": 1.84, "film's_bonds_changed": "none", "neighbours_Å": "none (the nearest is O at 3.06)", "guest's_Bader_charge_e": 0.17, "cell's_moment_μB": 1.0, "guest's_Hirshfeld_moment_μB": 0.66, "highest_filled_level": {"over_the_film's_valence_edge_eV": 5.81, "share_on_the_guest": 0.62}, "lowest_empty_level": {"over_the_film's_valence_edge_eV": 6.45, "share_on_the_guest": 0.54}, "atoms_within_3.6_Å_of_the_guest_xyz": "O -2.47 1.63 0.77; O -0.13 -1.68 2.86; O 2.54 -1.92 -1.22"}}}, "+1": {"mean_from_its_crystal_eV": {"r²SCAN": -0.16, "r²SCAN+rVV10": -0.29, "PBEsol": 0.1}, "mean_from_the_free_atom_eV": {"r²SCAN": -2.24, "r²SCAN+rVV10": -2.64, "PBEsol": -2.28, "HSE06": -2.28, "DD-PBE0": -2.6}, "r²SCAN_lowest_sites": {"cell 1": {"from_its_crystal_eV": -0.17, "charge_correction_in_that_eV": 0.43, "film's_bonds_changed": "none", "neighbours_Å": "none (the nearest is O at 2.84)", "guest's_Bader_charge_e": 0.89, "cell's_moment_μB": 0, "lowest_empty_level": {"over_the_film's_valence_edge_eV": 5.11, "share_on_the_guest": 0.56}, "atoms_within_3.6_Å_of_the_guest_xyz": "O -1.34 2.42 0.64; O 2.28 -1.63 0.87; O 2.17 0.42 -1.97; O -1.41 -1.92 -1.77; O 1.07 -2.53 -1.26; O -0.08 2.77 -1.54; O 2.78 1.86 0.11; O -1.33 1.47 2.98; Si -1.43 3.20 -0.77"}, "cell 2": {"from_its_crystal_eV": -0.14, "charge_correction_in_that_eV": 0.45, "film's_bonds_changed": "none", "neighbours_Å": "none (the nearest is O at 2.85)", "guest's_Bader_charge_e": 0.9, "cell's_moment_μB": 0, "lowest_empty_level": {"over_the_film's_valence_edge_eV": 4.83, "share_on_the_guest": 0.62}, "atoms_within_3.6_Å_of_the_guest_xyz": "O 0.46 -0.84 2.69; O -0.23 -1.83 -2.34; O -1.70 -1.70 1.80; O -1.85 2.47 0.62; O 1.49 -2.90 -0.72; O -3.02 1.15 -1.20; O 3.13 -1.03 -1.34"}}}, "+3": {"mean_from_its_crystal_eV": {"r²SCAN": 9.53, "r²SCAN+rVV10": 9.18, "PBEsol": 9.12}, "mean_from_the_free_atom_eV": {"r²SCAN": 7.45, "r²SCAN+rVV10": 6.83, "PBEsol": 6.74, "HSE06": 7.02, "DD-PBE0": 6.15}, "r²SCAN_lowest_sites": {"cell 1": {"from_its_crystal_eV": 9.51, "charge_correction_in_that_eV": 3.54, "film's_bonds_changed": "none", "neighbours_Å": "O 2.15, O 2.22, O 2.28, O 2.41, O 2.58", "guest's_Bader_charge_e": 1.74, "cell's_moment_μB": 0, "lowest_empty_level": {"over_the_film's_valence_edge_eV": -1.71, "share_on_the_guest": 0.42}, "atoms_within_3.6_Å_of_the_guest_xyz": "O 0.22 1.52 1.52; O 1.09 -1.66 -0.98; O -1.92 -0.35 -1.17; O -0.66 1.79 -1.47; O 2.32 -0.63 0.94; Si -1.93 1.00 -2.19; Si 2.71 -1.43 -0.45; O -2.42 1.60 1.39; Si -1.19 2.02 2.34; Si 1.41 2.77 1.21; O 2.70 1.90 0.82; O -1.08 -3.04 1.13; Si -2.49 -1.90 -1.62; O -1.13 -2.63 -2.08; Si 0.40 -3.03 -1.80; O 0.78 3.49 -0.06"}, "cell 2": {"from_its_crystal_eV": 9.55, "charge_correction_in_that_eV": 3.6, "film's_bonds_changed": "none", "neighbours_Å": "O 2.26, O 2.29, O 2.31, O 2.31, O 2.34, O 2.48", "guest's_Bader_charge_e": 1.76, "cell's_moment_μB": 0, "lowest_empty_level": {"over_the_film's_valence_edge_eV": -1.41, "share_on_the_guest": 0.42}, "atoms_within_3.6_Å_of_the_guest_xyz": "O 1.45 1.71 0.28; O 1.82 -1.26 -0.58; O -0.28 -0.03 2.29; O -0.53 -2.04 -0.96; O -2.12 0.58 0.79; O -0.81 2.27 -0.60; Si 0.96 -2.73 -0.51; Si 0.37 2.95 0.33; O 1.94 0.75 -2.28; Si -2.38 1.96 -0.13; Si -1.93 0.31 2.44; Si 2.92 -0.22 -1.41; O 0.71 -3.08 1.03; O -0.16 2.90 1.82"}}}}, "charges_with_no_value": {"+2": "In r²SCAN a hole lies in the film, or in a new bond between its anions, in most or all of the cells."}, "run_times": ["the guest's starting places, by geometry alone, 2 runs: 11 s each on 4 vCPUs (AMD EPYC 9755).", "relaxations with a learned potential, and not DFT, 16 runs (109 atoms): 3 to 21 s each on one shared H100.", "relaxations at each charge, in r²SCAN at the searches' cutoff, in our DFT code, 2 runs (109 atoms): 73 to 96 s each on one H100.", "single points in r²SCAN, then r²SCAN+rVV10, then PBEsol, with the search for lower states, in our DFT code, 8 runs (108 to 109 atoms): 51 to 220 s each on 8 vCPUs (AMD EPYC, AMD EPYC 9755).", "single points in HSE06, then DD-PBE0, with the search for lower states, in our DFT code, 2 runs (108 atoms): 14 to 21 s each on one H200.", "single points in HSE06, then DD-PBE0, with the search for lower states, in our DFT code, 6 runs (109 atoms): 24 to 37 s each on one H100.", "relaxations of the film with the guest taken out, in r²SCAN at the searches' cutoff, in our DFT code, 2 runs (108 atoms): 100 to 127 s each on 4 vCPUs (AMD EPYC 9755).", "the free atom in r²SCAN, in our DFT code (1 atoms): 1,729 s on 8 vCPUs (Intel Xeon).", "the free atom in r²SCAN+rVV10, in our DFT code (1 atoms): 663 s on 8 vCPUs (AMD EPYC).", "the free atom in PBEsol, in our DFT code (1 atoms): 1,357 s on 8 vCPUs (Intel Xeon).", "the free atom in HSE06, in our DFT code (1 atoms): 475 s on 8 vCPUs (Intel Xeon).", "the free atom in DD-PBE0, in our DFT code (1 atoms): 623 s on 8 vCPUs (Intel Xeon).", "the guest's own crystal, relaxed in r²SCAN, in our DFT code (2 atoms): 27 s on 8 vCPUs (AMD EPYC).", "the guest's own crystal, relaxed in r²SCAN+rVV10, in our DFT code (2 atoms): 35 s on 8 vCPUs (Intel Xeon).", "the guest's own crystal, relaxed in PBEsol, in our DFT code (2 atoms): 21 s on 8 vCPUs (Intel Xeon)."]}